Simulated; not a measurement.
{"formula": "ZrCoP", "space_group": "Pnma", "property": "Bader charges", "method": {"name": "r²SCAN, with Bader's analysis of the density", "program": "our DFT code", "known_error": "In our tests on over 100 crystals, our DFT code's and VASP's mean charges of an element differed by 0.01 e in the median, and by about 0.3 e at most, in perchlorates, where our DFT code's match a calculation with all the electrons."}, "notes": ["A Bader charge is not an oxidation state: in a salt it's usually smaller, and in an alloy it also counts how the atoms share the space.", "Our own script averages the atoms' charges, and gives any maximum of the density on a bond between two like atoms of a non-metal or metalloid to those atoms.", "Electrons between the atoms, as in an electride, count as an atom's unless the density has a maximum there."], "structure": {"cell": {"a": 6.317, "b": 3.685, "c": 7.108}, "sites": [["Zr", "4c", 0.0174, 0.25, 0.1844], ["Co", "4c", 0.1369, 0.25, 0.5605], ["P", "4c", 0.2759, 0.25, 0.8889]], "relaxed_in": "r²SCAN", "starting_structure": "a calculated one from the Materials Project"}, "values": {"mean_charges_e": {"Zr": 1.58, "Co": -0.24, "P": -1.34}, "mean_basin_volumes_Å3": {"Zr": 12.8, "Co": 11.9, "P": 16.7}}, "ground_state": {"method": "r²SCAN", "program": "our DFT code", "energy_above_hull_meV_per_atom": 0, "magnetic_order": "none"}, "run_times": {"this_property": ["Our DFT code, r²SCAN single point with Bader charges (12 atoms, 540 k-points): 30 s on 4 vCPUs (AMD EPYC)."]}}